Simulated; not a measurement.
{"formula": "YCl3", "space_group": "C2/m", "property": "relaxed structure and ground state", "method": {"name": "BEEF-vdW", "program": "VASP 6.6.1", "in_general": "The crystal is relaxed with density functional theory in VASP, a plane-wave PAW code, using BEEF-vdW, a nonlocal van der Waals functional that was trained on molecules, solids and surfaces, with spin. DFT starts from a learned potential's guess (PET-MAD or PET-OMat) where that lies near the starting structure, and from the starting structure too where the guess goes far. A few collinear magnetic orders are tried wherever a moment survives, and the relaxation keeps the starting symmetry unless such an order lowers it. All this is at 0 K, for perfectly ordered crystals, without zero-point energy, spin–orbit coupling or a Hubbard U. VASP gives the energies, forces and stresses, and our own optimiser moves the atoms and the cell, with the stress corrected for the finite cutoff."}, "structure": {"cell": {"a": 6.972, "b": 12.056, "c": 6.657, "beta": 110.6}, "sites": [["Y", "4g", 0, 0.1661, 0], ["Cl", "4i", 0.2125, 0, 0.2427], ["Cl", "8j", 0.2407, 0.1809, 0.7653]], "relaxed_in": "BEEF-vdW", "starting_structure": "a measured one from the Crystallography Open Database", "before_relaxation": {"space_group": "C2/m", "cell": {"a": 6.92, "b": 11.94, "c": 6.44, "beta": 111}, "sites": [["Y", "4g", 0, 0.166, 0], ["Cl", "4i", 0.211, 0, 0.247], ["Cl", "8j", 0.229, 0.179, 0.76]]}}, "values": {"volume_Å3_per_atom": 32.74, "density_g_per_cm3": 2.48, "formation_energy_eV_per_atom": -2.478, "band_gap_eV": 4.81, "least_direct_gap_eV": 4.86, "magnetic_order": "none"}, "measured": ["Measured at an unlisted temperature: a = 6.920 Å, b = 11.940 Å, c = 6.440 Å and β = 111.00° (Templeton and Carter, Journal of Physical Chemistry 58, 940, 1954; COD 1528118). The relaxed volume is 5.4% larger. In the measured cell, the relaxed fractional coordinates put every atom within 0.08 Å of its measured place."], "notes_on_the_results": {"notes": ["Relaxed YCl₃: space group C2/m, 8 atoms in the primitive cell, 32.74 Å³ per atom, 2.48 g/cm³", "Neighbours: Y has 6 Cl at 2.67 Å [YCl₆ octahedron, angles 82 to 94°]. Cl1 has 2 Y at 2.67 Å (97° apart). Cl2 has 2 Y at 2.67 Å (98° apart).", "The strongest bonds, judged by their lengths, form layers, and the shortest contact between those is Cl–Cl at 3.92 Å.", "Formation energy: −2.478 eV per atom, from hcp Y (space group P6_3/mmc) and Cl₂ molecules.", "Magnetism: no moments survive from a start with parallel spins.", "Band gap (BEEF-vdW): 4.81 eV, indirect, from Γ to the zone-boundary point k = (0, 1, 0). The least direct gap is 4.86 eV, at the zone-boundary point k = (0, 1, 0). Here k is in the reciprocal axes of the conventional cell."]}, "run_times": {"this_calculation": ["VASP, BEEF-vdW single point (8 atoms, 3×3×3 k-mesh, spin-polarised, light settings): 56 s on 16 vCPUs (AMD EPYC).", "The learned potential PET-OMat, finite-difference Hessian to precondition DFT's relaxation, 2 runs (8 atoms): 10 to 12 s each on 4 vCPUs (AMD EPYC).", "VASP, BEEF-vdW relaxation, 2 runs (8 atoms): 3.1 min (3×3×3 k-mesh, 6 steps) and 4.3 min (100 k-points, 3 steps) on 16 vCPUs (AMD EPYC).", "VASP, BEEF-vdW single point with band energies (8 atoms, 36 k-points, bands at 109 k-points): 2.0 min on 16 vCPUs (AMD EPYC).", "Together these used 2.8 vCPU-hours."]}}